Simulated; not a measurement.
{"formula": "GaSnBrCl2", "space_group": "P2_1/m", "property": "effective masses", "method": {"name": "r²SCAN+rVV10 without spin–orbit coupling or phonons, as the bare bands' conductivity masses, averaged over each edge's carriers at 300 K", "program": "The DFT code and BoltzTraP2 26.3.1", "known_error": "We have no test on bands as narrow as its holes', whose masses depend strongly on the functional, and whose real carriers often hop as small polarons, while in our tests the electrons' masses of 12 semiconductors were 8% off HSE06's."}, "notes": ["A carrier's mass is the harmonic mean over directions.", "The distance to the next band is the least at one k-point, among the states within 0.1 eV of the edge.", "Spin–orbit coupling on its heavy atoms can change the masses markedly.", "Coordinates of k are in the reciprocal axes of the conventional cell.", "The remaining notes are on the crystal's structure and ground state.", "The gap of a halide in r²SCAN+rVV10 is typically 25 to 35% too narrow, by our tests."], "caution": "Some of these results are doubtful; see the notes after them.", "structure": {"cell": {"a": 8.065, "b": 4.109, "c": 10.173, "beta": 105.63}, "sites": [["Ga", "2e", 0.2254, 0.25, 0.5051], ["Sn", "2e", 0.745, 0.25, 0.0331], ["Br", "2e", 0.1827, 0.25, 0.1433], ["Cl", "2e", 0.4391, 0.25, 0.8526], ["Cl", "2e", 0.8936, 0.25, 0.3683]], "relaxed_in": "r²SCAN+rVV10", "starting_structure": "a calculated one from the Alexandria database"}, "values": {"electron_mass_mₑ": 0.69, "electron_masses_by_direction_mₑ": {"along b": 0.48, "normal to the bc plane": 0.57, "along c": 1.9}, "electron_density_of_states_mass_mₑ": 0.85, "effective_density_of_conduction_states_at_300_K_per_cm3": 1.9e+19, "conduction_bottom_at": "zone-boundary point k = (0, 0, 0.5)", "distance_to_the_next_conduction_band_eV": 0.39, "hole_mass_mₑ": 3.0, "hole_masses_by_direction_mₑ": {"at 6° from [10−1]": 2.0, "at 19° from [101]": 3.9, "along b": 4.4}, "hole_density_of_states_mass_mₑ": 6.0, "effective_density_of_valence_states_at_300_K_per_cm3": 3.7e+20, "valence_top_at": "zone-boundary point k = (0.5, 0, 0)", "distance_to_the_next_valence_band_eV": 0.09}, "ground_state": {"method": "r²SCAN+rVV10", "program": "dft", "energy_above_hull_meV_per_atom": 136, "magnetic_order": "none"}, "notes_on_the_results": {"notes": ["HSE06 puts the valence top near k = (0, 0.12, 0), so the holes' masses may differ from these."]}, "run_times": {"this_property": ["r²SCAN+rVV10 single point with band energies, 6 runs (10 atoms, 30 k-points): from 6 s (bands at 52 k-points) to 52 s (bands at 256 k-points) on 16 vCPUs (Intel Xeon), summing to 2.1 min.", "r²SCAN+rVV10 single point with band energies (10 atoms, 30 k-points, bands at 1 k-point): 7 s on 4 vCPUs (Intel Xeon).", "BoltzTraP2, band interpolation and Boltzmann transport (10 atoms, 5 bands, 633 irreducible k-points): 16 s on 4 vCPUs (AMD EPYC).", "Together these used 35 vCPU-minutes."]}}